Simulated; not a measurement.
{"formula": "Y2Ru2O7", "space_group": "Fd-3m", "property": "surface energy and band edges", "of": {"face": "(1 0 0)", "termination": "half a plane of Y2Ru2, with O at 0.87 Å beneath it as cut"}, "method": {"name": "r²SCAN on a slab, with HSE06 for the band edges that are marked so", "program": "dft", "known_error": "Magnets with a gap are untested, and on ten faces of other crystals ionisation energies were on average 0.8 eV too low in r²SCAN and 0.4 eV off in HSE06, and up to 1.7 and 1.1 too low."}, "notes": ["The slab was started in the crystal's magnetic order, and no other was tried at the face.", "The moments are sizes, for each element's outermost atoms, however deep those lie. Each is within a sphere whose radius is about 0.4 of its atom's shortest bond, so a change in that bond at the face changes the value by that alone.", "The cut leaves half of one plane on each side, and a face that ends in a whole plane can have very different values.", "The cut breaks 15.5 Y–O (2.20 to 2.46 Å) and 11.6 Ru–O (1.99 to 2.01 Å) bonds per nm², for the two new faces together.", "The slab's atoms weren't shaken in DFT, so any distortion that orders the orbitals at the face may have been missed. In our tests with a U on six faces whose ions have a choice of orbitals, shaking lowered two surface energies, by 12 and 23%.", "The slab is bare and stoichiometric. A learned potential (PET-OMat) chose its cut and starting positions, from which r²SCAN relaxed it, with its middle held. A reconstruction may have been missed.", "The remaining notes are on the crystal's structure and ground state.", "r²SCAN can choose the wrong magnetic order, or give one to a crystal that really has none."], "caution": "Some of these results are doubtful; see the notes after them.", "structure": {"origin_choice": 2, "cell": {"a": 10.149}, "sites": [["Y", "16c", 0, 0, 0], ["Ru", "16d", 0.5, 0.5, 0.5], ["O", "8a", 0.125, 0.125, 0.125], ["O", "48f", 0.4138, 0.125, 0.125]], "relaxed_in": "r²SCAN", "starting_structure": "a calculated one from the Materials Project", "slab": {"atoms": 132, "thickness_A": 30.4, "surface_cell": {"a": 7.18, "b": 7.18, "gamma": 90.0}}}, "values": {"surface_energy_J_per_m2": 2.15, "ionisation_energy_eV": 3.37, "electron_affinity_eV": 3.23, "ionisation_energy_hse06_eV": 4.43, "electron_affinity_hse06_eV": 2.85, "gap_at_face_eV": 0.13, "tensile_surface_stress_averaged_over_directions_N_per_m": -1.4, "outer_atoms_move_out_from_slab_middle_A": {"Y": -0.44, "Ru": -0.93}, "moment_within_spheres_of_topmost_atoms_μB": {"Ru": 0.28}, "their_moment_within_spheres_in_the_crystal_μB": {"Ru": 1.18}}, "ground_state": {"method": "r²SCAN", "program": "dft", "energy_above_hull_meV_per_atom": 0, "magnetic_order": "antiferromagnetic", "kind_of_order_is_decided_in_this_method": false}, "notes_on_the_results": {"notes": ["Relaxing moves Ru atoms by up to 1.1 Å, so the values are of a face that has rearranged, and may no longer end as it was cut.", "The remaining notes are on the crystal's structure and ground state.", "The magnetic order is undecided, since the states that were compared may fill their orbitals differently.", "In its magnetic order, a distortion shifts atoms by up to 0.02 Å, which is averaged out in the structure that is given.", "Without a U, the gap in r²SCAN of a compound with moments on an open d shell can be several times too narrow.", "The ground state leaves out spin–orbit coupling, which is strong on Ru, and can change or remove the moments, and with them the order and any gap."]}, "run_times": {"this_property": ["The learned potential PET-OMat, first guess at the structure, which DFT may not use (44 atoms): 7 s on 4 vCPUs (Intel Xeon).", "The learned potential PET-OMat, screening and relaxations of candidate slabs, 6 runs: from 9 s (at most 96 atoms) to 12 min (at most 200 atoms, 4 faces) on 16 vCPUs (AMD EPYC), summing to 24 min.", "r²SCAN single point, 14 runs (spin-polarised): from 47 s (44 atoms, 60 k-points) to 75 min (132 atoms, 16 k-points, cell with vacuum) on 16 vCPUs, summing to 3.7 h.", "r²SCAN single point, 8 runs (spin-polarised): from 13 min (44 atoms, 440 k-points) to 7.8 h (264 atoms, 20 k-points, cell with vacuum) on 32 vCPUs, summing to 17 h.", "r²SCAN relaxation in a fixed cell, 4 runs (spin-polarised, cell with vacuum): from 70 min (88 atoms, 24 k-points, 5 steps) to 4.6 h (132 atoms, 16 k-points, 5 steps) on 16 vCPUs (AMD EPYC), summing to 8.9 h.", "r²SCAN relaxation in a fixed cell, 5 runs (spin-polarised, cell with vacuum): from 2.4 h (176 atoms, 4 k-points, 20 steps) to 5.7 h (88 atoms, 16 k-points, 10 steps) on 32 vCPUs, summing to 19 h.", "r²SCAN single point with band energies, 2 runs (bands at 14 k-points, spin-polarised, cell with vacuum): 2.2 h (264 atoms, 6 k-points) and 2.6 h (132 atoms, 48 k-points) on 32 vCPUs (AMD EPYC).", "r²SCAN single point with band energies, 4 runs (spin-polarised): from 27 s (44 atoms, 18 k-points, bands at 1 k-point) to 94 min (132 atoms, 16 k-points, bands at 20 k-points, cell with vacuum) on 16 vCPUs, summing to 2.4 h.", "HSE06 single point with band energies (44 atoms, 18 k-points, bands at 1 k-point, spin-polarised): 7.7 min on 32 vCPUs (AMD EPYC).", "HSE06 single point, 3 runs (88 atoms, spin-polarised, cell with vacuum): from 1.9 h (6 k-points) to 2.3 h (9 k-points) on 32 vCPUs (AMD EPYC), summing to 6.4 h.", "r²SCAN relaxation in a fixed cell, with its SCF unconverged, 2 runs (88 atoms, spin-polarised, cell with vacuum): 21 min (12 k-points) and 41 min (16 k-points) on 16 vCPUs (AMD EPYC).", "HSE06 single point, with its SCF unconverged (88 atoms, 9 k-points, spin-polarised, cell with vacuum): 11 min on 32 vCPUs (AMD EPYC).", "r²SCAN single point, with its SCF unconverged, 2 runs (264 atoms, 6 k-points, spin-polarised, cell with vacuum): 7.0 to 11 h each on 32 vCPUs (AMD EPYC).", "r²SCAN single point, out of memory (264 atoms, 6 k-points, spin-polarised, cell with vacuum): 2 s on 32 vCPUs (AMD EPYC).", "Together these used 2338 vCPU-hours.", "These runs were for 6 cuts of its faces together."]}}